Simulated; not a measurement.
{"formula": "Ce5AmN6", "space_group": "C2/m", "property": "orbital make-up of the electronic states", "method": {"name": "r²SCAN, with Löwdin's projections of the states", "program": "our DFT code", "known_error": "In our tests on 61 crystals, our DFT code and VASP agreed within 0.05 eV on a centre and 1 point on a share nine times in ten, but another choice of orbitals often changes a share by 10 to 60% of itself, and typically moves a centre by 0.1 eV, or by 0.3 for an early metal's d and 0.7 for a metal's p."}, "notes": ["Our DFT code projects the states on free atoms' orbitals, made orthogonal by Löwdin's method, and our own script averages over energy, so counts and shares are approximate.", "A shell's centre is the mean energy of the middle 80% of its filled states, over all its element's atoms, and its marks are the means around their 10% and 90% points. Its count includes its share of the bonds, so a formally empty shell has one too.", "What a shell has below the lowest energy that is counted, as in the 2s bands of N, O and F, is left out, so its count can be short.", "Energies are from the Fermi level, and states are counted down to −12 eV. A shell may have gaps between its marks, so its centre is a mean and needn't be a level. Weight in a distant band can pull a mark far out, and the centre too.", "In reality the 5f states of Am are much changed by spin–orbit coupling and by correlation, which are left out, so their figures are only a rough guide.", "Densities of states are of both spins, and are converged to about 5%, except beside narrow peaks and in dips. Those at the Fermi level are averaged over about 0.1 eV, so beside a steep edge they take in its tail.", "The rest of the states lies in shells that aren't named, such as most elements' outer s, or in no orbital, as between the atoms. Most metals' empty p shells aren't projected on, so their neighbours' counts and shares take in part of that weight.", "The d shells of Ce and Am are wide enough to take in part of the neighbours' states, so their weight in the filled states and at the Fermi level can be too high.", "These states are calculated without spin–orbit coupling, which would split Ce 4f.", "The remaining notes are on the crystal's structure and ground state.", "Nearly all the compounds of Am from which the hull is built are copies of like elements' compounds, so a missing competing phase is likelier than usual.", "r²SCAN leaves the 4f electron of trivalent Ce at the Fermi level, which can make an insulator a metal. A partly filled 4f shell has several states in r²SCAN, and a calculation can end in one that is up to 0.1 eV per atom above the lowest.", "A partly filled 5f shell has several states in r²SCAN, and a calculation can end in one that is up to 0.1 eV per atom above the lowest, with another gap and another ranking of the magnetic orders. In our tests, r²SCAN's volumes for metals with moments on americium ran from 4 to 15% too large. In our tests against measurement, r²SCAN bound trivalent americium too weakly, by about 0.8 eV for each Am atom, and tetravalent by 0.4. So it can make americium divalent where it really isn't.", "The ground state's moments on americium are the spins alone, without the orbital moments that spin–orbit coupling brings. In trivalent americium, the usual kind, the orbital moment cancels the spin, so americium may really have no moment.", "DFT can miss strong correlation in the 5f bands of americium, so the real states at the Fermi level may be quite different.", "r²SCAN can give a metal moments that are too large, or that the real one lacks, and can choose the wrong order."], "caution": "The crystal's structure or ground state is in some doubt; see the notes after the results.", "values": {"filled_shells": {"Ce 5d": {"electrons_per_atom": 1.6, "centre_eV": -2.74, "lower_mark_eV": -4.0, "upper_mark_eV": -0.6}, "Ce 4f": {"electrons_per_atom": 1.0, "centre_eV": -1.1, "lower_mark_eV": -3.1, "upper_mark_eV": -0.1}, "Am 6d": {"electrons_per_atom": 1.4, "centre_eV": -2.57, "lower_mark_eV": -3.9, "upper_mark_eV": -0.5}, "Am 5f": {"electrons_per_atom": 6.4, "centre_eV": -0.65, "lower_mark_eV": -1.6, "upper_mark_eV": -0.3}, "N 2p": {"electrons_per_atom": 3.9, "centre_eV": -2.86, "lower_mark_eV": -3.9, "upper_mark_eV": -1.9}}, "states_at_the_fermi_level_per_eV_per_atom": 0.87, "mean_states_per_eV_per_atom_in_ranges_from_the_fermi_level": {"−1.5 to 0 eV": 0.63, "−0.3 to 0 eV": 0.74, "0 to 0.3 eV": 0.94, "0 to 1.5 eV": 3.31}, "shares_at_the_fermi_level_percent": {"Ce 4f": 72, "Am 5f": 13, "Ce 5d": 10, "Am 6d": 3, "N 2p": 2, "the rest": 1}, "states_at_the_fermi_level_per_eV_per_atom_of_its_element": {"Ce 5d": 0.21, "Ce 4f": 1.49, "Am 6d": 0.27, "Am 5f": 1.32, "N 2p": 0.041}}, "structure": {"cell": {"a": 6.199, "b": 10.735, "c": 6.212, "beta": 109.42}, "sites": [["Ce", "2a", 0, 0, 0], ["Ce", "4g", 0, 0.334, 0], ["Ce", "4h", 0, 0.1669, 0.5], ["Am", "2d", 0, 0.5, 0.5], ["N", "4i", 0.2434, 0, 0.7523], ["N", "8j", 0.2547, 0.3298, 0.7534]], "relaxed_in": "r²SCAN", "starting_structure": "a guess, made by putting other elements into another crystal's structure, with its cell estimated from like compounds, by learned potentials and a fit to DFT's volumes"}, "ground_state": {"method": "r²SCAN", "program": "our DFT code", "energy_above_hull_meV_per_atom": 2, "magnetic_order": "antiferromagnetic"}, "notes_on_the_results": {"notes": ["Within 1.5 eV of the Fermi level the density of states, per eV and atom and averaged over about 0.1 eV, is highest (6.12) at +0.85 eV. It stays above half of that from +0.63 to +1.38 eV. Within 1.5 eV of the Fermi level it is lowest (0.029) at −1.15 eV.", "The remaining notes are on the crystal's structure and ground state.", "In its magnetic order, a distortion shifts atoms by up to 0.01 Å, which is averaged out in the structure that is given."]}, "run_times": {"this_property": ["Our DFT code, r²SCAN single point with density of states (24 atoms, 147 k-points, 1,014-point k-mesh for the density of states, spin-polarised): 21 min on 16 vCPUs (Intel Xeon)."]}}